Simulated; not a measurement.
{"material": "amorphous SiO₂/largely crystalline HfO₂ with an oxide layer of 75% Lu and 25% W", "family": "dipole layers between amorphous silica and largely crystalline hafnia", "design": {"dopant": "W", "codopant": "Lu", "share": 75}, "added_cations_1e14_per_cm2": {"Lu": 5.44, "W": 1.81}, "method": "Learned potentials made this structure. NEP89 quenched the two films, and PET-MAD relaxed them, and then, with every mass set to 25 u, melted the middle of the stack at 5000 K, held it at 3200 K for 4.5 ps, cooled it to 1400 K in 9 ps and then to 100 K, and relaxed it. r²SCAN at 500 eV (PAW, Γ point, dipole correction) then relaxed it for up to 12 steps, towards 0.12 eV/Å. Atoms tagged 0 stayed where the potentials put them, and those tagged 2 moved as one body. The undoped stacks' and crystalline oxides' values were calculated beforehand in the DFT code, with the same PAW files. A threshold shift is the vacuum step of a blank, which is the same stack with a layer of HfO₂, less this stack's.", "check_against_measurements": "This method missed its check: for six elements, differences between mean shifts were 0.32 V off, where 0.25 was allowed and predicting no change gives 0.44. That supports a large change's direction, and not its size. The other quantities are unchecked. No measured shift was compared for Lu. No measured shift was compared for W.", "limits": "There is no silicon channel, gate metal or fixed charge, and the layer was put at the interface by hand. The potentials have no explicit long-range electrostatics. PET-MAD's energies favour large dipoles more than r²SCAN's do, so it probably exaggerates differences between layers. The slab's free faces can set its gap. The melt's height is fixed by an assumed volume for each oxide, which the added thickness mostly repeats.", "note": "This is one small glass. Its step scatters from glass to glass by 0.6 to 1.2 V, depending on the layer, so only the mean of many is a prediction. A state's shares are as the DFT code divides it among the atoms, and another division would give other shares.", "zero_of_the_shifts": "The blank only adds HfO₂ to HfO₂, which should shift nothing, yet its vacuum step lies 0.26 ± 0.05 V from that of the stack with no layer, for an unknown cause. So the zero of these shifts is unsure by about that much, and those from the blank were mostly more negative than the measured ones. This layer's mean shift is negative from the blank and positive from the stack with no layer, so the calculation doesn't show which way it moves a threshold.", "threshold_shift_of_all_cells_V": {"mean": -0.104, "standard_error": 0.07, "cells": 127, "mean_from_the_stack_with_no_layer": 0.164}, "r2SCAN": {"vacuum_step_hafnia_less_silica_eV": -2.405, "slab_gap_eV": 2.634, "highest_filled_state_shares": {"O": 0.96, "Si": 0.02, "Hf": 0.0, "Lu": 0.01, "W": 0.0}, "lowest_empty_state_shares": {"O": 0.38, "Si": 0.0, "Hf": 0.06, "Lu": 0.01, "W": 0.55}, "threshold_shift_V": 0.779, "largest_force_left_eV_per_angstrom": 0.074, "dopants": {"Lu": {"effective_coordination_number": 4.83, "oxygen_bond_angstrom": 2.178, "share_of_its_oxygens_on_Si": 0.3, "share_of_its_oxygens_on_Hf": 0.61}, "W": {"effective_coordination_number": 4.82, "oxygen_bond_angstrom": 1.854, "share_of_its_oxygens_on_Si": 0.18, "share_of_its_oxygens_on_Hf": 0.55}}, "Si_O_Si_bridges": 43, "oxygens_on_one_Si": 10, "O_O_bonds": 0}, "structure_from_the_learned_potentials": {"cell_angstrom": [10.5, 10.5, 30.0], "elements": "O Si O O O O O O O O O O O Si Si Si O O Si Si O O O O Si Si O Si Si O Si O Si O O O O Si O Si Si O O O Si O O O O O Si O O O O O O O Si O Si O Si O O Si Si Si Si O O O O Hf O O O Hf O O O Hf O O Hf O O Hf Hf O O Hf O O O O Hf O O O O Hf Hf O Hf O Hf Hf O Hf O O O Hf O O Hf O O Hf O O O Hf Hf O Hf O O O O Hf Hf O O Hf O O O O O Hf O O Lu O O O W O O O W O O O O Lu O O O O Lu O Lu Lu Lu", "tags": "10011000111011110011001000001110011011000111110101101001111000011100110012112122211122112221111112212122222121121222112122112111221221122111222111111111111111111111111", "positions_angstrom": [[5.31, 9.672, 13.777], [8.002, 7.991, 6.297], [7.133, 3.147, 7.668], [7.82, 6.619, 9.709], [3.028, 6.221, 11.331], [8.863, 3.274, 5.76], [6.727, 7.056, 5.91], [1.797, 2.548, 8.747], [7.989, 5.113, 13.029], [5.65, 3.942, 13.359], [5.768, 6.32, 13.785], [3.029, 1.208, 6.833], [9.396, 8.767, 12.947], [5.803, 9.732, 12.256], [0.835, 3.243, 12.148], [1.008, 9.487, 16.392], [7.755, 9.486, 5.635], [6.931, 1.698, 5.411], [6.377, 5.235, 12.678], [0.117, 9.688, 13.478], [6.109, 5.636, 8.043], [7.339, 0.576, 7.771], [0.143, 3.321, 10.651], [2.779, 5.827, 8.649], [5.842, 5.8, 6.456], [6.678, 1.872, 8.538], [9.803, 2.257, 8.216], [6.895, 0.259, 6.213], [3.654, 9.573, 9.911], [1.548, 1.79, 12.239], [8.568, 3.627, 13.297], [10.271, 7.116, 8.428], [10.006, 3.238, 6.897], [1.204, 9.714, 12.249], [6.347, 0.832, 12.397], [5.298, 10.439, 6.215], [6.155, 5.282, 11.047], [7.544, 1.456, 11.458], [10.113, 4.796, 7.343], [2.876, 5.554, 7.049], [8.895, 7.682, 9.086], [6.944, 1.916, 10.068], [8.138, 2.799, 11.992], [4.827, 9.511, 11.024], [8.587, 9.174, 11.63], [10.198, 3.498, 13.316], [8.03, 8.326, 7.882], [4.951, 7.047, 9.713], [1.516, 6.285, 6.464], [3.132, 7.622, 13.646], [1.469, 0.489, 11.293], [4.183, 9.732, 8.38], [8.592, 0.268, 11.346], [0.881, 2.665, 6.248], [4.234, 6.1, 6.325], [9.299, 8.603, 10.312], [5.249, 2.731, 15.656], [2.822, 0.334, 10.439], [3.343, 6.772, 9.867], [3.01, 3.944, 6.855], [10.464, 6.344, 7.004], [6.355, 4.455, 5.641], [4.367, 0.51, 7.418], [7.047, 8.753, 11.896], [0.368, 0.772, 10.121], [6.281, 6.119, 9.621], [2.219, 2.569, 7.167], [7.271, 3.165, 6.055], [0.366, 2.242, 9.451], [2.714, 8.266, 9.833], [9.401, 7.14, 5.998], [5.075, 1.674, 8.321], [6.52, 8.381, 18.265], [9.166, 10.037, 24.161], [4.482, 10.055, 19.822], [9.417, 3.021, 18.559], [5.666, 8.574, 22.768], [9.134, 3.748, 20.523], [2.166, 0.796, 22.581], [2.167, 3.322, 22.769], [7.417, 0.83, 24.537], [3.607, 6.182, 18.191], [0.637, 9.091, 14.875], [10.118, 0.672, 13.749], [7.415, 7.455, 23.058], [3.914, 6.081, 24.529], [2.006, 4.261, 12.399], [3.255, 3.202, 19.479], [2.167, 10.039, 24.162], [3.917, 8.889, 24.589], [9.164, 0.791, 22.578], [5.758, 8.475, 20.132], [7.504, 2.365, 21.001], [5.415, 10.208, 16.424], [0.376, 8.371, 17.354], [7.54, 5.001, 20.002], [5.852, 1.343, 20.334], [3.916, 0.831, 24.532], [2.166, 8.572, 22.77], [10.409, 5.142, 19.81], [5.667, 6.048, 22.576], [0.366, 7.101, 18.864], [3.916, 2.206, 23.062], [9.166, 3.317, 22.773], [5.666, 4.79, 24.158], [7.413, 3.641, 24.588], [3.915, 7.457, 23.059], [5.062, 4.856, 15.081], [7.415, 8.889, 24.584], [2.424, 9.073, 20.572], [3.937, 2.029, 20.977], [0.418, 3.638, 24.588], [7.049, 10.087, 20.386], [5.667, 10.04, 24.161], [9.168, 8.568, 22.77], [0.414, 6.079, 24.538], [8.885, 9.088, 20.581], [7.391, 7.656, 21.031], [9.17, 6.04, 22.577], [0.314, 1.268, 19.02], [2.16, 6.045, 22.579], [3.917, 3.64, 24.587], [9.495, 5.714, 17.5], [5.685, 3.104, 17.536], [0.416, 7.452, 23.063], [8.019, 2.824, 14.59], [5.609, 5.058, 20.691], [3.588, 5.036, 20.215], [0.417, 8.888, 24.589], [7.416, 6.082, 24.529], [8.985, 7.766, 19.119], [2.166, 4.789, 24.161], [7.415, 2.204, 23.063], [0.462, 8.286, 20.767], [9.307, 10.481, 19.172], [0.417, 2.203, 23.062], [5.666, 3.323, 22.767], [5.435, 6.464, 19.286], [4.017, 1.897, 18.156], [0.183, 3.548, 16.192], [5.669, 0.797, 22.58], [9.166, 4.788, 24.161], [0.414, 0.828, 24.533], [0.104, 2.257, 20.83], [7.458, 10.214, 17.693], [0.491, 0.503, 16.89], [4.395, 6.761, 16.494], [1.446, 3.021, 18.578], [0.159, 4.318, 17.756], [3.984, 7.859, 21.043], [3.957, 4.3, 17.709], [0.756, 6.4, 13.419], [2.391, 6.025, 13.126], [2.407, 7.765, 19.039], [5.488, 3.371, 19.661], [1.887, 0.103, 19.38], [6.621, 1.478, 18.41], [3.834, 10.431, 17.793], [2.65, 9.423, 16.367], [3.173, 5.113, 14.585], [8.023, 0.481, 15.871], [6.479, 4.856, 16.878], [7.452, 6.332, 18.224], [1.568, 5.6, 17.84], [6.291, 1.055, 14.787], [9.686, 1.713, 15.386], [4.254, 8.446, 15.161]]}, "structure_after_r2SCAN": {"cell_angstrom": [10.5, 10.5, 30.0], "elements": "O Si O O O O O O O O O O O Si Si Si O O Si Si O O O O Si Si O Si Si O Si O Si O O O O Si O Si Si O O O Si O O O O O Si O O O O O O O Si O Si O Si O O Si Si Si Si O O O O Hf O O O Hf O O O Hf O O Hf O O Hf Hf O O Hf O O O O Hf O O O O Hf Hf O Hf O Hf Hf O Hf O O O Hf O O Hf O O Hf O O O Hf Hf O Hf O O O O Hf Hf O O Hf O O O O O Hf O O Lu O O O W O O O W O O O O Lu O O O O Lu O Lu Lu Lu", "tags": "10011000111011110011001000001110011011000111110101101001111000011100110012112122211122112221111112212122222121121222112122112111221221122111222111111111111111111111111", "positions_angstrom": [[5.388, 9.535, 13.694], [8.002, 7.991, 6.297], [7.133, 3.147, 7.668], [7.83, 6.624, 9.717], [2.998, 6.175, 11.314], [8.863, 3.274, 5.76], [6.727, 7.056, 5.91], [1.797, 2.548, 8.747], [8.02, 5.08, 13.17], [5.663, 3.949, 13.353], [5.813, 6.302, 13.944], [3.029, 1.208, 6.833], [9.415, 8.715, 12.914], [5.838, 9.688, 12.172], [0.86, 3.18, 12.132], [1.197, 9.252, 16.292], [7.755, 9.486, 5.635], [6.931, 1.698, 5.411], [6.426, 5.26, 12.762], [0.193, 9.573, 13.428], [6.109, 5.636, 8.043], [7.339, 0.576, 7.771], [0.144, 3.279, 10.655], [2.779, 5.827, 8.649], [5.842, 5.8, 6.456], [6.678, 1.872, 8.538], [9.803, 2.257, 8.216], [6.895, 0.259, 6.213], [3.644, 9.552, 9.887], [1.547, 1.717, 12.217], [8.608, 3.577, 13.353], [10.271, 7.116, 8.428], [10.006, 3.238, 6.897], [1.232, 9.628, 12.167], [6.361, 0.785, 12.366], [5.298, 10.439, 6.215], [6.213, 5.37, 11.136], [7.563, 1.464, 11.463], [10.113, 4.796, 7.343], [2.876, 5.554, 7.049], [8.895, 7.682, 9.086], [6.976, 1.909, 10.066], [8.093, 2.817, 12.035], [4.833, 9.475, 10.98], [8.635, 9.187, 11.597], [10.235, 3.444, 13.302], [8.03, 8.326, 7.882], [4.945, 7.021, 9.727], [1.516, 6.285, 6.464], [3.188, 7.494, 13.62], [1.473, 0.437, 11.248], [4.183, 9.732, 8.38], [8.644, 0.296, 11.4], [0.881, 2.665, 6.248], [4.234, 6.1, 6.325], [9.333, 8.642, 10.271], [5.343, 2.489, 15.59], [2.837, 0.326, 10.412], [3.337, 6.754, 9.867], [3.01, 3.944, 6.855], [10.464, 6.344, 7.004], [6.355, 4.455, 5.641], [4.367, 0.51, 7.418], [7.094, 8.741, 11.793], [0.375, 0.738, 10.082], [6.291, 6.12, 9.635], [2.219, 2.569, 7.167], [7.271, 3.165, 6.055], [0.371, 2.22, 9.437], [2.707, 8.247, 9.829], [9.401, 7.14, 5.998], [5.075, 1.674, 8.321], [6.622, 8.079, 18.217], [9.329, 9.666, 24.089], [4.626, 9.71, 19.779], [9.574, 2.717, 18.482], [5.828, 8.202, 22.696], [9.308, 3.419, 20.456], [2.329, 0.425, 22.509], [2.33, 2.95, 22.697], [7.579, 0.459, 24.465], [3.777, 5.862, 18.198], [0.737, 8.92, 14.789], [10.23, 0.56, 13.736], [7.578, 7.084, 22.985], [4.077, 5.71, 24.457], [2.076, 4.155, 12.375], [3.416, 2.834, 19.389], [2.329, 9.667, 24.09], [4.08, 8.518, 24.517], [9.327, 0.419, 22.506], [5.915, 8.136, 20.097], [7.648, 2.034, 20.941], [5.637, 9.88, 16.311], [0.562, 8.127, 17.263], [7.706, 4.654, 19.937], [6.014, 0.992, 20.258], [4.079, 0.46, 24.46], [2.329, 8.2, 22.698], [10.563, 4.824, 19.761], [5.83, 5.676, 22.504], [0.542, 6.859, 18.748], [4.079, 1.835, 22.99], [9.329, 2.945, 22.701], [5.829, 4.419, 24.086], [7.576, 3.269, 24.515], [4.077, 7.086, 22.987], [5.064, 4.64, 15.137], [7.578, 8.518, 24.512], [2.603, 8.774, 20.51], [4.109, 1.689, 20.914], [0.58, 3.266, 24.515], [7.208, 9.748, 20.366], [5.83, 9.668, 24.089], [9.33, 8.197, 22.697], [0.576, 5.708, 24.465], [9.05, 8.761, 20.513], [7.572, 7.309, 20.957], [9.332, 5.669, 22.504], [0.481, 0.939, 18.931], [2.323, 5.674, 22.507], [4.079, 3.269, 24.515], [9.658, 5.425, 17.445], [5.855, 2.78, 17.467], [0.578, 7.08, 22.991], [8.121, 2.702, 14.626], [5.78, 4.666, 20.631], [3.767, 4.663, 20.162], [0.579, 8.516, 24.517], [7.578, 5.71, 24.457], [9.142, 7.489, 19.008], [2.328, 4.418, 24.088], [7.578, 1.832, 22.991], [0.626, 7.983, 20.68], [9.46, 10.175, 19.121], [0.579, 1.832, 22.989], [5.829, 2.952, 22.695], [5.607, 6.121, 19.276], [4.184, 1.538, 18.073], [0.418, 3.32, 16.151], [5.831, 0.426, 22.508], [9.329, 4.417, 24.089], [0.577, 0.457, 24.461], [0.263, 1.92, 20.768], [7.661, 9.873, 17.601], [0.66, 0.252, 16.834], [4.556, 6.45, 16.508], [1.602, 2.713, 18.533], [0.326, 4.044, 17.735], [4.135, 7.508, 20.984], [4.121, 3.982, 17.642], [0.792, 6.283, 13.424], [2.417, 5.904, 13.113], [2.593, 7.497, 18.955], [5.652, 3.01, 19.569], [2.041, -0.186, 19.353], [6.759, 1.101, 18.336], [4.076, 10.057, 17.696], [2.829, 9.152, 16.269], [3.213, 4.981, 14.581], [8.159, 0.301, 15.834], [6.638, 4.544, 16.882], [7.593, 6.026, 18.178], [1.747, 5.312, 17.828], [6.397, 0.81, 14.748], [9.8, 1.563, 15.381], [4.565, 8.07, 15.014]]}, "run_times": ["melt and quench of 2 cells with the learned potential PET-MAD, 64 runs (167 atoms): 3,317 to 6,830 s each on 4 vCPUs (AMD EPYC).", "r²SCAN relaxation, 128 runs (167 atoms): 148 to 882 s each on 16 vCPUs (AMD EPYC, Intel Xeon).", "HSE06 single point, 4 runs (167 atoms): 535 to 853 s each on 16 vCPUs (AMD EPYC, Intel Xeon)."]}